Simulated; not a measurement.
{"material": "amorphous P₀.₆Si₀.₄O₁.₄N₀.₆ on GaN", "family": "amorphous insulators on GaN and silicon carbide", "design": {"channel": "GaN", "host": "P", "guest": "Si", "share": 0.4, "nitrogen": 0.3}, "method": "Our DFT code. PAW at 500 eV. The learned potential PET-MAD quenches ten periodic stacks of the insulator and the channel, and six cells of the glass alone, and r²SCAN then relaxes them, the stacks for up to about eight steps. The stacks line up the two sides' potentials. The glass's edges are medians over its cells, from PBE0 with 1/ε∞ of exact exchange, in a snapshot of PET-MAD's zero-point and 300 K vibrations, and the channel's from HSE06 with spin–orbit coupling. By our own rule, each edge of the glass lies beyond a tail of a few levels. VASP's r²SCAN gives ε∞, the channel's lattice and its spin–orbit shift.", "check_against_measurements": {"summary": "Barriers for holes were compared with 18 photoemission values from three groups, mostly of simple oxides on GaN. A change of insulator within one group's values was 0.63 eV off, against 1.03 eV for predicting no change, but among the metal oxides alone it was hardly better than predicting no change. Barriers for electrons failed the same check (1.6 eV off, no better than no change), and oxynitrides, the interface's own dipole and the other properties are unchecked.", "properties": {"barrier for holes": {"bar": "missed, with an error in a change of 0.63 eV, where 0.5 was allowed and predicting no change gives 1.03", "least_change_taken_as_resolved": "0.65 eV"}}, "failed": {"barrier for electrons": "an error in a change of 1.63 eV, against a bar of 0.50 and 1.60 for predicting no change"}}, "known_limit": "Against 12 measured cases on GaN and SiC, ten of this method's conduction edges were within about 0.8 eV, as often high as low. MgO's was about 3 eV too low, and that of an oxide of Al and Ti 1.5 eV too high. So a change in the barrier for electrons between insulators was no better than predicting none.", "no_result": "Only 2 of the 6 cells of the glass could be calculated.", "run_times": ["r²SCAN and HSE06 on the channel's crystal in our DFT code (4 atoms): 11 s on 16 vCPUs (Intel Xeon).", "melt, quench and vibrations of the glass with PET-MAD, 6 runs (120 atoms): 980 to 2,151 s each on 4 vCPUs (AMD EPYC, Intel Xeon).", "r²SCAN relaxation of the glass in our DFT code, with no result, 4 runs: 808 to 1,988 s each on 16 vCPUs (AMD EPYC, Intel Xeon).", "r²SCAN relaxation of the glass in our DFT code, 2 runs (120 atoms): 332 to 684 s each on 16 vCPUs (AMD EPYC, Intel Xeon).", "levels of the glass in our DFT code, once with HSE06 and twice with dielectric-dependent PBE0, 2 runs (120 atoms): 240 to 407 s each on 16 vCPUs (AMD EPYC, Intel Xeon).", "melt and quench of the insulator on the channel with PET-MAD, 10 runs (296 atoms): 656 to 2,293 s each on 16 vCPUs (AMD EPYC, Intel Xeon).", "r²SCAN relaxation of the stack in our DFT code, 10 runs (386 atoms): 376 to 1,602 s each on 16 vCPUs (AMD EPYC, Intel Xeon)."]}